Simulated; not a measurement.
{"formula": "Na2Li2PaS4", "space_group": "C2/m", "property": "magnetic ground state among collinear orders", "method": {"name": "r²SCAN", "program": "dft", "known_error": "On compounds of Ce, Yb and the actinides in our tests, it told rightly whether a magnet has a net moment or is an antiferromagnet in 29 of 41, and gave moments to 30 of 43 that have no magnetic order. Its competing phases and elements may have used any of our builds. Put on one zero, their energies agreed within 0.13 meV per atom in nine of ten, but about one magnetic run in fifty ended in another state."}, "notes": ["The moments are spins alone, and a site's is that within a sphere whose radius is about 0.4 of its atom's shortest bond.", "The values with spin–orbit coupling rest on a further run, with no atom moved and the spins started along c. All the others leave it out.", "Few compounds of Pa have been made, so a missing competing phase is likelier than usual.", "A partly filled 5f shell has several states in r²SCAN, and a calculation can end in one that is up to 0.1 eV per atom above the lowest, with another gap and another ranking of the magnetic orders.", "The moments on protactinium are the spins alone, without the orbital moment, which opposes the spin and is usually as large or larger. The real moments on protactinium, and their order, may be quite different, or they may vanish.", "The fillings of the 5f orbitals in these states weren't compared, so some of the difference between them may not be a coupling of the spins.", "r²SCAN puts the filled 5f levels of protactinium too high and the empty ones too low, so the real gap may be much wider than r²SCAN's.", "With spin–orbit coupling a gap in r²SCAN is usually too narrow, so it needn't be nearer the real one than the gap without."], "caution": "Some of these results are doubtful; see the notes after them.", "structure": {"cell": {"a": 14.856, "b": 4.023, "c": 7.522, "beta": 119.14}, "sites": [["Na", "4i", 0.154, 0, 0.5469], ["Li", "4i", 0.3212, 0, 0.027], ["Pa", "2a", 0, 0, 0], ["S", "4i", 0.2113, 0, 0.1842], ["S", "4i", 0.4942, 0, 0.7461]], "relaxed_in": "r²SCAN", "starting_structure": "a calculated one from the Alexandria database"}, "values": {"magnetic_order": "antiferromagnetic", "kind_of_order_is_decided_in_this_method": true, "net_moment_μB_per_formula_unit": 0.0, "site_moments_μB": {"Pa": [0.92, -0.92]}, "with_spin_orbit": {"sizes_of_spin_moments_μB": {"Pa": 0.84}}, "without_it_on_the_same_k_points": {"sizes_of_spin_moments_μB": {"Pa": 0.92}}, "list_of_orders": [{"order": "the ground state's order (spins opposed in all of the Pa–Pa pairs at 3.97 Å, all at 7.62 Å and half at 7.70 Å)", "energy_meV_per_magnetic_atom": -126}, {"order": "spins opposed in all of the Pa–Pa pairs at 3.97 Å, none at 7.62 Å and half at 7.70 Å", "energy_meV_per_magnetic_atom": -126}, {"order": "spins opposed in none of the Pa–Pa pairs at 3.97 Å, all at 7.62 Å and none at 7.70 Å", "energy_meV_per_magnetic_atom": -0.4}, {"order": "parallel spins", "energy_meV_per_magnetic_atom": 0}]}, "ground_state": {"method": "r²SCAN", "program": "dft", "energy_above_hull_meV_per_atom": 69}, "notes_on_the_results": {"notes": ["By their coarse meshes of k-points, the list's energies can be several meV off.", "Spins are opposed in all of the Pa–Pa pairs at 4.02 Å. The spins form alternating (1 1 −1) layers, 3.5 Å apart.", "This is the lowest state found from seven collinear starts. The list's distances and energies, per Pa, are from rougher runs with fewer k-points, on the structure relaxed from parallel spins. With the two compared states relaxed and with the full k-points, this state lies 141 meV per Pa below parallel spins. The list leaves out further states, from +0.1 up. In the list, the states at −0.4 and 0 are metals."]}}